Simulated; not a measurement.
{"formula": "Rb2MgSnS4", "space_group": "I-4", "property": "orbital make-up of the electronic states", "method": {"name": "r²SCAN+rVV10, with Löwdin's projections of the states", "program": "our DFT code", "known_error": "In our tests on 61 crystals, our DFT code and VASP agreed within 0.05 eV on a centre and 1 point on a share nine times in ten, but another choice of orbitals often changes a share by 10 to 60% of itself, and typically moves a centre by 0.1 eV, or by 0.3 for an early metal's d and 0.7 for a metal's p."}, "notes": ["Our DFT code projects the states on free atoms' orbitals, made orthogonal by Löwdin's method, and our own script averages over energy, so counts and shares are approximate.", "A shell's centre is the mean energy of the middle 80% of its filled states, over all its element's atoms, and its marks are the means around their 10% and 90% points. Its count includes its share of the bonds, so a formally empty shell has one too.", "Energies are from the valence-band top, and states are counted down to −17 eV. A shell may have gaps between its marks, so its centre is a mean and needn't be a level. Weight in a distant band can pull a mark far out, and the centre too.", "The shares of the highest filled and the lowest empty state are means over any states that are degenerate with them. Those within 0.3 eV can differ, since a flatter band nearby can outweigh that state.", "These states are calculated without spin–orbit coupling, which would split Rb 4p and Sn 5p.", "The remaining notes are on the crystal's structure and ground state.", "The gap in r²SCAN+rVV10 is typically 20 to 30% too narrow, by our tests."], "caution": "Some of these results are doubtful; see the notes after them.", "structure": {"cell": {"a": 7.365, "c": 8.517}, "sites": [["Rb", "2a", 0, 0, 0], ["Rb", "2c", 0, 0.5, 0.25], ["Mg", "2b", 0, 0, 0.5], ["Sn", "2d", 0, 0.5, 0.75], ["S", "8g", 0.1553, 0.2634, 0.6099]], "relaxed_in": "r²SCAN+rVV10", "starting_structure": "a calculated one from the Alexandria database"}, "values": {"filled_shells": {"Rb 4p": {"electrons_per_atom": 6.0, "centre_eV": -9.69, "lower_mark_eV": -9.9, "upper_mark_eV": -9.5}, "Sn 5s": {"electrons_per_atom": 1.1, "centre_eV": -7.7, "lower_mark_eV": -12.3, "upper_mark_eV": -5.5}, "Sn 5p": {"electrons_per_atom": 2.0, "centre_eV": null, "lower_mark_eV": null, "upper_mark_eV": -1.7}, "S 3p": {"electrons_per_atom": 5.1, "centre_eV": -1.21, "lower_mark_eV": -3.5, "upper_mark_eV": -0.3}}, "shares_within_0.3_eV_of_the_valence_band_top_percent": {"S 3p": 97, "the rest": 3}, "shares_within_0.3_eV_of_the_conduction_band_bottom_percent": {"S 3p": 36, "Sn 5s": 21, "the rest": 43}, "shares_of_the_highest_filled_state_percent": {"S 3p": 98, "the rest": 2}, "shares_of_the_lowest_empty_state_percent": {"S 3p": 28, "Sn 5s": 16, "the rest": 56}}, "ground_state": {"method": "r²SCAN+rVV10", "program": "our DFT code", "energy_above_hull_meV_per_atom": 24, "magnetic_order": "none"}, "notes_on_the_results": {"notes": ["Part of Sn 5p lies far down, among the s bands, which pull its lower mark down to −11.4 eV, and can pull its centre too, which comes out at −5.04 eV, so neither is given as a value.", "The highest energy at which Rb 4p holds most of the states is −9.52 eV, and the next band begins 3.55 eV above that.", "The rest of the states lies in shells that aren't named, such as most elements' outer s, or in no orbital, as between the atoms. At the conduction-band bottom it is so large that the named shells are a poor description. Most metals' empty p shells aren't projected on, so their neighbours' counts and shares take in part of that weight."]}, "run_times": {"this_property": ["Our DFT code, r²SCAN+rVV10 single point with density of states (8 atoms, 5×5×5 k-mesh, 11×11×11 k-mesh for the density of states): 28 s on 16 vCPUs (Intel Xeon)."]}}